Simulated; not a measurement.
{"formula": "NiSiTe", "space_group": "Pca2_1", "property": "relaxed structure and formation energy", "method": {"name": "r²SCAN", "program": "dft", "known_error": "On compounds other than oxides and halides in our tests, it missed measured formation enthalpies by 0.06 eV per atom and volumes by 1.6% on average. Its competing phases and elements may have used any of our builds. Put on one zero, their energies agreed within 0.13 meV per atom in nine of ten, but about one magnetic run in fifty ended in another state."}, "notes": ["The values with spin–orbit coupling rest on a further run, with no atom moved. All the others leave it out.", "The hull is built from a list of measured and predicted phases of these elements, in the same method. Most of those were relaxed by a learned potential and then loosely by DFT, which in a few left the potential's cell as it was.", "In our tests the cohesive energies of 22 transition metals missed by 0.4 eV per atom on average, and a compound carries its elements' errors in proportion.", "The states at the Fermi level are averaged over about 0.1 eV.", "The formation energy is relative to ferromagnetic fcc Ni, diamond Si and trigonal Te."], "values": {"formation_energy_eV_per_atom": -0.102, "energy_above_hull_meV_per_atom": 220, "cohesive_energy_eV_per_atom": 3.97, "band_gap_eV": 0.0, "states_at_fermi_level_per_eV_per_atom": 0.12, "unenhanced_sommerfeld_coefficient_mJ_per_K2_per_mol_of_atoms": 0.29, "density_g_per_cm3": 6.72, "volume_Å3_per_atom": 17.67, "magnetic_order": "none", "formation_energy_with_spin_orbit_eV_per_atom": -0.097, "band_gap_with_spin_orbit_eV": 0.0, "states_at_fermi_level_with_spin_orbit_per_eV_per_atom": 0.11, "dimensions_of_bonding": 3, "is_polar": true, "nearest_neighbours_Å": {"Ni–Si": 2.35, "Ni–Te": 2.56}, "neighbours": {"Ni": "3 Si (2 at 2.35 and 1 at 2.37 Å) and 3 Te (1 at 2.56, 1 at 2.59 and 1 at 2.64 Å)", "Si": "3 Ni (2 at 2.35 and 1 at 2.37 Å) and 1 Te at 2.61 Å [1 more Te at 3.20 Å]", "Te": "3 Ni (1 at 2.56, 1 at 2.59 and 1 at 2.64 Å) and 1 Si at 2.61 Å"}, "shortest_distances_of_other_pairs_Å": {"Si–Si": 3.26}, "lowest_mixture_of_other_formulas": [{"formula": "NiSi", "space_group": "Pnma", "share_of_atoms": 0.476, "formation_energy_eV_per_atom": -0.475, "structure_is_from": "the Materials Project"}, {"formula": "NiTe2", "space_group": "P-3m1", "share_of_atoms": 0.286, "formation_energy_eV_per_atom": -0.225, "structure_is_from": "the Materials Project"}, {"formula": "Si2Te3", "space_group": "P1", "share_of_atoms": 0.238, "formation_energy_eV_per_atom": -0.129, "structure_is_from": "our own calculations"}], "energy_above_that_mixture_meV_per_atom": 220}, "structure": {"cell": {"a": 5.945, "b": 6, "c": 5.943}, "sites": [["Ni", "4a", 0.018, 0.2263, 0], ["Si", "4a", 0.1302, 0.1108, 0.364], ["Te", "4a", 0.1222, 0.6376, 0.1175]], "relaxed_in": "r²SCAN", "before_relaxation": {"source": "a guess, made by putting other elements into a known structure and scaling its cell", "space_group": "Pca2_1", "cell": {"a": 5.955, "b": 6.066, "c": 5.906}, "sites": [["Ni", "4a", 0.0176, 0.2287, 0], ["Si", "4a", 0.1133, 0.1246, 0.3807], ["Te", "4a", 0.1142, 0.6399, 0.1046]]}}, "notes_on_the_results": {"notes": ["DFT reaches this structure both by itself and after a learned potential has taken the relaxation's first steps. No distortion of lower symmetry was looked for, except any that an order of spins or orbitals brings, so the crystal may be unstable against one.", "Through its 3 Te, Ni shares corners with 6 Ni (Ni–Te–Ni 116 to 117°). That count leaves out Si.", "Another structure of this formula, one built by analogy with a form of PtSiTe, in space group Pbca, lies 84 meV per atom below the crystal. That structure has a formation energy of −0.185 eV per atom and 17.8 Å³ per atom, and is listed with 24 atoms in its primitive cell. On its own mesh of k-points, that structure's gap is zero in r²SCAN.", "No lower state came from starting with parallel spins.", "It has no gap, as the valence and conduction bands overlap, by at least 0.37 eV.", "With spin–orbit coupling it has no gap, as the valence and conduction bands overlap by at least 0.38 eV. Without it there is none, as they overlap by at least 0.37 eV. The two overlaps come from different k-points, so a change in them needn't all be the coupling's."]}, "run_times": {"relaxation_and_ground_state": ["The learned potential PET-OMat, first guess at the structure, which DFT may not use (12 atoms): 9 s on 4 vCPUs (AMD EPYC).", "r²SCAN single point, 5 runs (12 atoms): from 16 s (150 k-points, light settings) to 33 s (150 k-points, spin-polarised, light settings) on 4 vCPUs (AMD EPYC), summing to 2.2 min.", "r²SCAN single point (12 atoms, 432 k-points): 18 s on 16 vCPUs (AMD EPYC).", "r²SCAN relaxation, 2 runs (12 atoms, 6 steps): 12 s (96 k-points) and 17 s (200 k-points) on 16 vCPUs (AMD EPYC).", "r²SCAN single point with band energies, 2 runs (12 atoms, 200 k-points): 25 s (bands at 205 k-points) and 51 s (bands at 561 k-points) on 16 vCPUs (AMD EPYC).", "r²SCAN single point with band energies (12 atoms, 200 k-points, bands at 30 k-points): 31 s on 4 vCPUs (AMD EPYC).", "r²SCAN single point with density of states (12 atoms, 5×5×5 k-mesh, 10×10×10 k-mesh for the density of states): 19 s on 16 vCPUs (AMD EPYC).", "r²SCAN+SOC single point with density of states (12 atoms, 5×5×5 k-mesh, 10×10×10 k-mesh for the density of states): 83 s on 16 vCPUs (AMD EPYC).", "r²SCAN+SOC single point with band energies (12 atoms, 5×5×5 k-mesh, bands at 16 k-points): 32 s on 16 vCPUs (AMD EPYC).", "Together these used 80 vCPU-minutes."]}}